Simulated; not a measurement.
{"formula": "Ag6SiF12", "space_group": "R-3", "property": "orbital make-up of the electronic states", "method": {"name": "r²SCAN, with Löwdin's projections of the states", "program": "our DFT code", "known_error": "In our tests on 61 crystals, our DFT code and VASP agreed within 0.05 eV on a centre and 1 point on a share nine times in ten, but another choice of orbitals often changes a share by 10 to 60% of itself, and typically moves a centre by 0.1 eV, or by 0.3 for an early metal's d and 0.7 for a metal's p."}, "notes": ["Our DFT code projects the states on free atoms' orbitals, made orthogonal by Löwdin's method, and our own script averages over energy, so counts and shares are approximate.", "A shell's centre is the mean energy of the middle 80% of its filled states, over all its element's atoms, and its marks are the means around their 10% and 90% points. Its count includes its share of the bonds, so a formally empty shell has one too.", "What a shell has below the lowest energy that is counted, as in the 2s bands of N, O and F, is left out, so its count can be short.", "Energies are from the Fermi level, and states are counted down to −12 eV. A shell may have gaps between its marks, so its centre is a mean and needn't be a level. Weight in a distant band can pull a mark far out, and the centre too.", "Densities of states are of both spins, and are converged to about 5%, except beside narrow peaks and in dips. Those at the Fermi level are averaged over about 0.1 eV, so beside a steep edge they take in its tail.", "The rest of the states lies in shells that aren't named, such as most elements' outer s, or in no orbital, as between the atoms. Most metals' empty p shells aren't projected on, so their neighbours' counts and shares take in part of that weight.", "The remaining notes are on the crystal's structure and ground state.", "Without a U, r²SCAN can turn an insulating oxide or halide with moments into a metal.", "r²SCAN can give a metal moments that are too large, or that the real one lacks, and can choose the wrong order."], "caution": "The crystal's structure or ground state is in some doubt; see the notes after the results.", "values": {"filled_shells": {"Ag 4d": {"electrons_per_atom": 9.7, "centre_eV": -1.76, "lower_mark_eV": -4.0, "upper_mark_eV": -0.7}, "Si 3p": {"electrons_per_atom": 0.6, "centre_eV": -6.84, "lower_mark_eV": -7.0, "upper_mark_eV": -5.0}, "F 2p": {"electrons_per_atom": 5.7, "centre_eV": -4.51, "lower_mark_eV": -6.3, "upper_mark_eV": -2.2}}, "states_at_the_fermi_level_per_eV_per_atom": 0.4, "mean_states_per_eV_per_atom_in_ranges_from_the_fermi_level": {"−1.5 to 0 eV": 0.8, "−0.3 to 0 eV": 0.36, "0 to 0.3 eV": 0.34, "0 to 1.5 eV": 0.068}, "shares_at_the_fermi_level_percent": {"Ag 4d": 68, "F 2p": 28, "the rest": 5}, "states_at_the_fermi_level_per_eV_per_atom_of_its_element": {"Ag 4d": 0.86, "Si 3p": 0.005, "F 2p": 0.18}}, "structure": {"cell": {"a": 9.944, "c": 9.574}, "sites": [["Ag", "18f", 0.044, 0.2471, 0.6547], ["Si", "3a", 0, 0, 0], ["F", "18f", 0.0241, 0.2343, 0.3992], ["F", "18f", 0.0597, 0.1605, 0.8986]], "relaxed_in": "r²SCAN", "starting_structure": "a calculated one from the Open Quantum Materials Database"}, "ground_state": {"method": "r²SCAN", "program": "our DFT code", "energy_above_hull_meV_per_atom": 9, "magnetic_order": "ferromagnetic", "kind_of_order_is_decided_in_this_method": false}, "notes_on_the_results": {"notes": ["Within 1.5 eV of the Fermi level the density of states, per eV and atom and averaged over about 0.1 eV, is highest (1.90) at the lower end of that range. Within 1.5 eV of the Fermi level it is lowest (0.000) at +1.15 eV.", "The remaining notes are on the crystal's structure and ground state.", "The magnetic order is undecided, since the lowest states are too close to rank with confidence.", "The ground state's Fermi level lies about 0.3 eV below a gap of about 1.7 eV, with 2 holes between them for every 19 atoms."]}, "run_times": {"this_property": ["Our DFT code, r²SCAN single point with density of states (19 atoms, 6×6×6 k-mesh, 10×10×10 k-mesh for the density of states, spin-polarised): 84 s on 16 vCPUs (AMD EPYC)."]}}